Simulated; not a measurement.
{"formula": "Zr3CuAl3Ge2", "space_group": "P-62m", "property": "orbital make-up of the electronic states", "method": {"name": "r²SCAN, with Löwdin's projections of the states", "program": "our DFT code", "known_error": "In our tests on 61 crystals, our DFT code and VASP agreed within 0.05 eV on a centre and 1 point on a share nine times in ten, but another choice of orbitals often changes a share by 10 to 60% of itself, and typically moves a centre by 0.1 eV, or by 0.3 for an early metal's d and 0.7 for a metal's p."}, "notes": ["Our DFT code projects the states on free atoms' orbitals, made orthogonal by Löwdin's method, and our own script averages over energy, so counts and shares are approximate.", "A shell's centre is the mean energy of the middle 80% of its filled states, over all its element's atoms, and its marks are the means around their 10% and 90% points. Its count includes its share of the bonds, so a formally empty shell has one too.", "Energies are from the Fermi level, and states are counted down to −12 eV, or −17 for Zr 4d, Al 3p, Ge 4s and Ge 4p. A shell may have gaps between its marks, so its centre is a mean and needn't be a level. Weight in a distant band can pull a mark far out, and the centre too.", "Densities of states are of both spins, and are converged to about 5%, except beside narrow peaks and in dips. Those at the Fermi level are averaged over about 0.1 eV, so beside a steep edge they take in its tail.", "The rest of the states lies in shells that aren't named, such as most elements' outer s, or in no orbital, as between the atoms. Most metals' empty p shells aren't projected on, so their neighbours' counts and shares take in part of that weight."], "structure": {"cell": {"a": 6.803, "c": 3.825}, "sites": [["Zr", "3f", 0.3901, 0, 0], ["Cu", "1a", 0, 0, 0], ["Al", "3g", 0.7578, 0, 0.5], ["Ge", "2d", "1/3", "2/3", 0.5]], "relaxed_in": "r²SCAN", "starting_structure": "a calculated one from the Alexandria database"}, "values": {"filled_shells": {"Zr 4d": {"electrons_per_atom": 3.3, "centre_eV": -2.56, "lower_mark_eV": -6.6, "upper_mark_eV": -0.6}, "Cu 3d": {"electrons_per_atom": 9.7, "centre_eV": -4.49, "lower_mark_eV": -5.2, "upper_mark_eV": -3.3}, "Al 3p": {"electrons_per_atom": 2.2, "centre_eV": -4.12, "lower_mark_eV": -9.0, "upper_mark_eV": -1.3}, "Ge 4s": {"electrons_per_atom": 1.2, "centre_eV": -9.85, "lower_mark_eV": -11.1, "upper_mark_eV": -5.9}, "Ge 4p": {"electrons_per_atom": 3.0, "centre_eV": -3.83, "lower_mark_eV": -6.6, "upper_mark_eV": -1.8}}, "states_at_the_fermi_level_per_eV_per_atom": 0.17, "mean_states_per_eV_per_atom_in_ranges_from_the_fermi_level": {"−1.5 to 0 eV": 0.42, "−0.3 to 0 eV": 0.12, "0 to 0.3 eV": 0.5, "0 to 1.5 eV": 0.57}, "shares_at_the_fermi_level_percent": {"Zr 4d": 81, "Al 3p": 9, "Ge 4p": 3, "Cu 3d": 2, "the rest": 6}, "states_at_the_fermi_level_per_eV_per_atom_of_its_element": {"Zr 4d": 0.42, "Cu 3d": 0.026, "Al 3p": 0.047, "Ge 4s": 0.001, "Ge 4p": 0.02}}, "ground_state": {"method": "r²SCAN", "program": "our DFT code", "energy_above_hull_meV_per_atom": 13, "magnetic_order": "none"}, "notes_on_the_results": {"notes": ["Within 1.5 eV of the Fermi level the density of states, per eV and atom and averaged over about 0.1 eV, is highest (0.92) at +1.05 eV. Within 1.5 eV of the Fermi level it is lowest (0.11) at −0.10 eV."]}, "run_times": {"this_property": ["Our DFT code, r²SCAN single point with density of states (9 atoms, 324 k-points, 2,057-point k-mesh for the density of states): 45 s on 4 vCPUs (AMD EPYC)."]}}